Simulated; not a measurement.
{"formula": "C17H14BFN2O2", "space_group": "P2_1", "property": "spin–orbit splittings at the band edges", "method": {"name": "r²SCAN with spin–orbit coupling", "program": "dft", "known_error": "In our tests on 11 semiconductors with no atom heavier than tellurium, r²SCAN's split-off energies were typically 5% under the measured ones (in Carrier and Wei, arXiv:cond-mat/0403409), while its gaps are usually too narrow, and its spin splittings have had only one test against measurement (Sakano et al., arXiv:1205.3005)."}, "notes": ["The bands, and so the gap, were made self-consistent with spin–orbit coupling, with no atom moved.", "Coordinates of k are in the reciprocal axes of the conventional cell.", "The remaining notes are on the crystal's structure and ground state.", "In a crystal of molecules, the gap in r²SCAN+rVV10 was typically 35 to 45% narrower than by G₀W₀ in our tests."], "structure": {"cell": {"a": 11.593, "b": 5.583, "c": 12.158, "beta": 116.86}, "sites": [["C", "2a", -0.0013, 0, 0.3461], ["C", "2a", 0.0386, 0.7879, 0.413], ["C", "2a", 0.0886, 0.1452, 0.3318], ["C", "2a", 0.0942, 0.996, 0.0509], ["C", "2a", 0.1303, 0.9647, 0.9571], ["C", "2a", 0.1687, 0.7232, 0.4655], ["C", "2a", 0.2113, 0.7631, 0.9874], ["C", "2a", 0.2195, 0.0822, 0.382], ["C", "2a", 0.2218, 0.6741, 0.0989], ["C", "2a", 0.2579, 0.8683, 0.4497], ["C", "2a", 0.2883, 0.4745, 0.1746], ["C", "2a", 0.3321, 0.1878, 0.7255], ["C", "2a", 0.3416, 0.2837, 0.8349], ["C", "2a", 0.3828, 0.344, 0.1606], ["C", "2a", 0.4342, 0.1418, 0.2335], ["C", "2a", 0.4299, 0.4745, 0.8677], ["C", "2a", 0.4729, 0.4889, 0.7777], ["H", "2a", 0.0307, 0.1736, 0.5753], ["H", "2a", 0.0366, 0.1324, 0.0653], ["H", "2a", 0.0563, 0.309, 0.2786], ["H", "2a", 0.1025, 0.5514, 0.6946], ["H", "2a", 0.0999, 0.0767, 0.8764], ["H", "2a", 0.1461, 0.8047, 0.2157], ["H", "2a", 0.2, 0.5567, 0.5166], ["H", "2a", 0.2553, 0.6866, 0.934], ["H", "2a", 0.2746, 0.0416, 0.6694], ["H", "2a", 0.2906, 0.2203, 0.8847], ["H", "2a", 0.358, 0.8108, 0.4872], ["H", "2a", 0.4156, 0.398, 0.0943], ["H", "2a", 0.4217, 0.291, 0.6142], ["H", "2a", 0.463, 0.5872, 0.9485], ["B", "2a", 0.321, 0.2373, 0.3563], ["O", "2a", 0.252, 0.4204, 0.2592], ["O", "2a", 0.3982, 0.0762, 0.3166], ["N", "2a", 0.148, 0.8183, 0.1335], ["N", "2a", 0.4121, 0.3114, 0.693], ["F", "2a", 0.4114, 0.3603, 0.4615]], "relaxed_in": "r²SCAN+rVV10", "starting_structure": "a measured one from the Crystallography Open Database"}, "values": {"r²SCAN_gap_without_the_coupling_eV": 2.07, "r²SCAN_gap_with_the_coupling_eV": 2.07, "valence_top_at": "zone-boundary point k = (0.5, 0, 0)", "conduction_bottom_at": "near k = (0.17, 0.46, −0.33)", "valence_spin_splitting_meV": 0, "valence_spin_splitting_coefficient_α_eV_Å": "under 0.05", "conduction_spin_splitting_meV": 0}, "ground_state": {"method": "r²SCAN+rVV10", "program": "dft", "energy_above_hull_meV_per_atom": 223, "magnetic_order": "none"}, "notes_on_the_results": {"notes": ["Without the coupling, neither edge is a threefold level that lies clear of the other bands, so no split-off energy is given.", "Spins at the valence edge: the band's two branches lie within 1 meV of each other. Near the zone-boundary point k = (0.5, 0, 0) they have no splitting that is linear in k, or one with a coefficient under 0.05 eV Å.", "Spins at the conduction edge: the band's two branches lie within 1 meV of each other. The edge lies 0.175 Å⁻¹ from the zone-boundary point k = (0, 0.5, 0.5), where time reversal makes them meet, and 5.4 meV lower than the band there. That is more than the splitting, so the edge has been moved by something else, and no linear coefficient describes it."]}, "run_times": {"this_property": ["r²SCAN single point, 2 runs (74 atoms): 24 s (16 k-points) and 63 s (60 k-points) on 16 vCPUs (Intel Xeon).", "r²SCAN single point with band energies, 3 runs (74 atoms, 16 k-points): from 9 s (bands at 8 k-points) to 54 s (bands at 47 k-points) on 16 vCPUs, summing to 1.7 min.", "r²SCAN+SOC single point with band energies (74 atoms, 16 k-points, with a search for the band edges over many further k-points): 2.2 min on 16 vCPUs (AMD EPYC).", "Together these used 85 vCPU-minutes."]}}